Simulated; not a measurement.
{"formula": "BaCoP2O7", "space_group": "P2_1/c", "property": "magnetic ground state among collinear orders", "method": {"name": "r²SCAN+U (U = 2.3 eV on Co)", "program": "dft", "known_error": "On oxides and halides with a U in our tests, it told rightly whether a magnet has a net moment or is an antiferromagnet in 158 of 184, missed measured ordered moments by 0.3 μB on average, and gave an order to 10 of 11 that really have none. Its competing phases and elements may have used any of our builds. Put on one zero, their energies agreed within 0.13 meV per atom in nine of ten, but about one magnetic run in fifty ended in another state."}, "notes": ["The moments are spins alone, and a site's is that within a sphere whose radius is about 0.4 of its atom's shortest bond.", "In our tests on oxides, the gap in r²SCAN with a U missed measured ones by 0.5 eV on average, and was about as often too wide as too narrow."], "caution": "Some of these results are doubtful; see the notes after them.", "values": {"magnetic_order": "antiferromagnetic", "kind_of_order_is_decided_in_this_method": false, "net_moment_μB_per_formula_unit": 0.0, "site_moments_μB": {"Co": [2.6, -2.6]}, "list_of_orders": [{"order": "the ground state's order (spins opposed in all of the Co–Co pairs at 4.35 Å, all at 5.21 Å and all at 5.59 Å)", "energy_meV_per_magnetic_atom": -0.9}, {"order": "spins opposed in none of the Co–Co pairs at 4.35 Å, none at 5.21 Å and all at 5.59 Å", "energy_meV_per_magnetic_atom": -0.7}, {"order": "spins opposed in all of the Co–Co pairs at 4.35 Å, all at 5.21 Å and half at 5.59 Å", "energy_meV_per_magnetic_atom": -0.5}, {"order": "spins opposed in none of the Co–Co pairs at 4.35 Å, all at 5.21 Å and all at 5.59 Å", "energy_meV_per_magnetic_atom": -0.5}, {"order": "parallel spins", "energy_meV_per_magnetic_atom": 0}]}, "structure": {"cell": {"a": 5.516, "b": 8.435, "c": 13.921, "beta": 112.55}, "sites": [["Ba", "4e", 0.062, 0.1407, 0.2832], ["Co", "4e", 0.4235, 0.1564, 0.6095], ["P", "4e", 0.2015, 0.6902, 0.0162], ["P", "4e", 0.4164, 0.5475, 0.6602], ["O", "4e", 0.073, 0.1649, 0.4849], ["O", "4e", 0.2197, 0.6728, 0.9102], ["O", "4e", 0.2753, 0.6267, 0.5471], ["O", "4e", 0.293, 0.0779, 0.8048], ["O", "4e", 0.3026, 0.6254, 0.7333], ["O", "4e", 0.3413, 0.1265, 0.1473], ["O", "4e", 0.4052, 0.5896, 0.1005]], "relaxed_in": "r²SCAN+U (U = 2.3 eV on Co)", "starting_structure": "a guess, made by putting other elements into a known structure and scaling its cell"}, "ground_state": {"method": "r²SCAN+U", "program": "dft", "energy_above_hull_meV_per_atom": 7}, "notes_on_the_results": {"notes": ["By their coarse meshes of k-points, the list's energies can be several meV off.", "The lowest orders that were compared lie within 1 meV per magnetic atom of each other, so in this method the crystal would order only below about 10 K, if at all, unless other pairs of spins couple more strongly.", "The crystal lies 7 meV per atom above another structure of this formula, a measured one (COD 1001375) in space group P-1.", "The magnetic order is undecided, since the lowest states are too close to rank with confidence. One of them has a net moment of 1.5 μB per formula unit, and the values are for another. Spins are opposed in all of the Co–Co pairs at 4.35 Å and in all at 5.21 Å. The spins form alternating (001) layers, 2.8 to 3.6 Å apart.", "This is the lowest state found from 14 collinear starts. The list's distances and energies, per Co, are from rougher runs with fewer k-points, on the structure relaxed from parallel spins. With the full k-points, and relaxed only where that promised a gain, this state lies 0.9 meV per Co below parallel spins. Relaxing this order promised next to no gain, so its structure is the one to which the parallel start relaxed. In the rougher runs, an opposed order at +0.2 meV per Co has a gap in r²SCAN+U that is 0.06 eV wider than parallel spins'. The list leaves out further states, from −0.4 up.", "The electrons with a U may settle in several states, and this is the lowest that a search found in this cell."]}}